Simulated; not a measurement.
{"formula": "Bi2PdZrO6", "space_group": "C2", "property": "point defect", "of": {"defect": "Tm on Bi's site"}, "method": {"name": "HSE06 supercell at one k-point, with the atoms held where r²SCAN left them after a search in PBEsol, and corrected for its size, with the 4f electrons of Tm held in the core, as many as Tm³⁺ has", "program": "VASP 6.6.1, with our DFT code for the band gap and the permittivities, and pydefect 0.10.1 for the correction", "known_error": "This sort of defect wasn't checked systematically, but donors' levels deeper than 0.1 eV were 0.3 eV from measured ones on average, and anion vacancies' 0.5 eV; any level at which the 4f shell of Tm gains or loses an electron is missing, and so is any charge that needs one."}, "notes": ["Charges from +2 to −2 were calculated, in a supercell of 60 atoms whose images lie 10.0 Å apart. There, at one mean-value k-point, away from Γ, VASP relaxed 17 defect structures with PBEsol, and then, with r²SCAN, the best at each charge that the defect held. A relaxation stops, often at its first step in the second functional, once it is predicted to gain under 4 meV more in the first or 8 meV in the second, and that gain is counted. One that runs out of steps may have up to 50 meV left. The size correction (after Kumagai and Oba) uses a static permittivity of 28 to 106 by axis.", "The 4f electrons of Tm are held in the core, so any band edge, level or trapping that they would bring is left out.", "An electron that might trap itself beside it wasn't sought. Only the nearest neighbours are listed, so longer bonds may be left out.", "In such a compound of Bi and Pd, HSE06's gap may be too wide as well as too narrow, and the levels' depths err with it.", "The remaining notes are on the crystal's structure and ground state.", "In our tests on compounds of Rh, Ir, Pd, Pt or Au with oxygen or a halogen, the gap in r²SCAN was typically 30 to 50% narrower than HSE06's, which may itself be too wide."], "caution": "Some of these results are doubtful; see the notes after them.", "values": {"host_band_gap_eV": 2.62, "stable_charges": null, "transition_levels": [{"charges": "+1/0", "above_valence_band_eV": null, "below_conduction_band_eV": null}]}, "structure": {"cell": {"a": 10.788, "b": 5.558, "c": 5.013, "beta": 109.64}, "sites": [["Bi", "4c", 0.2418, 0, 0.7317], ["Pd", "2a", 0, 0.9525, 0], ["Zr", "2b", 0, 0.4407, 0.5], ["O", "4c", 0.0864, 0.6979, 0.3004], ["O", "4c", 0.0894, 0.1953, 0.3003], ["O", "4c", 0.181, 0.3901, 0.813]], "relaxed_in": "r²SCAN", "starting_structure": "a calculated one from the Alexandria database"}, "ground_state": {"method": "r²SCAN", "program": "our DFT code", "energy_above_hull_meV_per_atom": 109, "magnetic_order": "none"}, "notes_on_the_results": {"notes": ["VASP then ran HSE06 on two of the defect's structures and on the perfect cell, with the atoms held. Those are the states that were stable in r²SCAN or might become so, and the hybrid hasn't tested any other charge. The valence-band top is the perfect cell's highest level, moved by r²SCAN's step from its k-point to the true top, and the gap of 2.6 eV is HSE06's by our DFT code. These values leave out spin–orbit coupling, which narrows the ground state's gap by 0.09 eV.", "The study in r²SCAN has these doubts. A hole traps itself beside it by 0.12 eV, and in the perfect crystal by perhaps 0.19 eV, so the defect hardly binds it, and the energy and levels at a charge of +1 aren't counted. The hybrid ran only on its structures, so a level beside a charge of +1 isn't settled here either.", "A carrier is widely spread in the hybrid. In so small a cell its exchange with itself and the size correction then make its level too deep, so that isn't settled.", "As the Fermi level rises through the gap, the defect's charge seems to go from +1 to 0. (+1/0) isn't settled, and came out 0.05 eV above the valence-band top and 2.56 eV below the conduction-band bottom. No negative state was found to be stable in the gap.", "Counting from the valence-band top, the study from r²SCAN's energies, in the same gap, has (+1/0) at 0.12 eV. That study's energy at a charge of +1 isn't plain r²SCAN's, whose self-interaction tends to spread a carrier. The trapped hole's energy is taken from its orbital, as calculated in the same structure without that carrier. Not all of that study's levels are settled.", "At a charge of 0, it has 6 O at 2.17 to 2.44 Å, where Bi had 5 O at 2.21 to 2.53 Å. At a charge of +1, with one unpaired electron and 58% of the atoms' spin on one Pd and one O, it has 6 O at 2.20 to 2.44 Å, where Bi had 5 O at 2.21 to 2.53 Å.", "At a charge of +1 a carrier has a wide orbital, which in so small a cell gains up to 0.15 eV too much by exchange with itself, so it may be bound that much less."]}, "run_times": {"this_property": ["Our DFT code, r²SCAN single point (10 atoms, 72 k-points): 8 s on 4 vCPUs (Intel Xeon).", "Our DFT code, HSE06 single point with band energies (10 atoms, 135 k-points, bands at 6 k-points): 1.9 min on 16 vCPUs (AMD EPYC).", "Our DFT code, r²SCAN single point with band energies (10 atoms, 135 k-points, bands at 4 k-points): 17 s on 4 vCPUs (Intel Xeon).", "Our DFT code, r²SCAN DFPT Γ-point phonons, permittivity and Born charges with their ground state (10 atoms, 120 k-points, further k-points of its own for the field's response): 79 s on 16 vCPUs (AMD EPYC).", "Our DFT code, r²SCAN DFPT Γ-point phonons with their ground state (10 atoms, 480 k-points): 2.1 min on 16 vCPUs (Intel Xeon).", "pydefect, finite-size charge corrections, 20 runs: 2 to 4 s each on 4 vCPUs (AMD EPYC), summing to 57 s.", "Its runs, timed or not, include those on the perfect crystal, and the semilocal search for the defect's structures."]}}